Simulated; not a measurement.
{"fragment": "cyclo[C(C)CCCHCHCH]", "formula": "C7H3", "face": "Ru(10-15)", "about": "Part of a network of reactions for the thermal atomic layer deposition of Ru on itself. The slab was cut from the crystal at rev-vdW-DF2's lattice (a = 2.711, c = 4.276 Å), and is 7.2 Å thick, with its lowest 50% of atoms held. It has narrow (0001) terraces, between steps of both close-packed sorts. In rev-vdW-DF2's tests of this slab with Cl, CO and an adatom, a finer k-mesh than the energies' moved an energy of adsorption by up to 0.01 eV (0.6%), a wider cell (where the site was the same) by 0.01 eV (0.6%), and more held layers by 0.13 eV (7.0%), where the percentages are of those energies' mean size.", "method": "Plane-wave PAW DFT. rev-vdW-DF2 made the structures and vibrations, from starts that learned potentials proposed, and r²SCAN+rVV10, optB88-vdW and RPBE are single points on those structures. optB88-vdW is close kin to rev-vdW-DF2, so their agreement shows little, and RPBE has no dispersion, so it binds large fragments too weakly. A star marks what is adsorbed. Each fragment is alone in its cell on a clean face, where a film that grows is crowded and rough. Energies are electronic, with no zero-point energy unless they say so. The slab is Ru80, with its lowest 40 atoms held, in a cell of 1.35 nm² by 25 Å, with a dipole correction. Its k-mesh is 2×2 shifted for structures and 3×3 for energies, which are extrapolated from a Gaussian smearing of 0.2 eV. Each energy had a search for lower electronic states. rev-vdW-DF2's also tested for a magnet, and the other methods have spin only where it found one. Free molecules and solids were relaxed in rev-vdW-DF2 too, in cells and meshes of their own, and each method has one cutoff for them and the slab. Atoms count as bonded within 1.22 times the sum of their covalent radii plus 0.1 Å, and hollows of different stacking aren't told apart. Wavenumbers are with the slab held still, so by the reduced mass the stretch of a bond to one of its atoms is too low, by up to about half where that atom is much the lighter.", "search": "The learned potential PET-MAD relaxed 112 starts, which were made by docking it at random sites. It then tried 96 changes to the lowest. Another learned potential relaxed 144 more starts. DFT relaxed 5 of the proposed structures.", "known_errors": ["Against 9 binding energies of H, O and small molecules on Ru, Rh and Ir, derived from measurements, the mean absolute error was 0.33 eV (29% of the mean size) in rev-vdW-DF2, 0.49 (43%) in r²SCAN+rVV10, 0.33 (29%) in optB88-vdW and 0.29 (25%) in RPBE. In rev-vdW-DF2, all of them were too strong. RPBE's error is mostly that of NH₃ and two alkanes, which it binds too weakly or not at all. In rev-vdW-DF2, 7 differences between them of over 0.2 eV (0.61 on average) were 25% off, and 100% had the right sign. So rev-vdW-DF2 missed our pass mark (0.2 eV and 25%, with differences under 50% off and 85% right in sign). Trends between faces are barely tested. No measured case had a halogen, a precursor or a large ligand, or was on Mo or a compound.", "A random 75 early fragments were searched again, about three times as hard and from another seed. In rev-vdW-DF2 that found a state over 0.1 eV lower (3% of a mean formation energy) in 6 of them, by at most 0.8 eV. The larger ones among them had had about 50 to 65 starts on PET-MAD, where later ones have 112."], "first_starts_that_became_something_else_on_PET-MAD": {"cyclo[C(C)CCCHCCH]* + H*": 3, "cyclo[C(C)CCCHCHC]* + H*": 2, "cyclo[C(C)CCCCHCH]* + H*": 1, "cyclo[CCCCCCHCH]* + H*": 1, "others": 3}, "formation_energy_eV": {"reaction": "7 CH4(g) → cyclo[C(C)CCCHCHCH]* + 12.5 H2(g)", "rev-vdW-DF2": 6.57, "r²SCAN+rVV10": 7.39, "optB88-vdW": 6.84, "RPBE": 9.21, "range": "2.64 eV, 35% of their mean size (0.82 eV without RPBE)", "signs": "agree"}, "in_rev-vdW-DF2": {"bonded": "C to 3 Ru; C to 1 Ru (×3); C to 2 Ru (×2)", "bonds_to_the_slab_Å": {"C1–Ru(s)": [2.01, 2.03, 2.12], "C2–Ru(s)": [2.29], "C3–Ru(s)": [2.02, 2.2], "C4–Ru(s)": [2.04, 2.51], "C5–Ru(s)": [2.16], "C9–Ru(s)": [2.13]}, "own_bonds_Å": {"C1–C2": 1.46, "C2–C3": 1.45, "C3–C4": 1.41, "C4–C5": 1.45, "C5–C7": 1.45, "C2–C9": 1.46, "C7–C9": 1.45}, "bader_charge_e": -1.25, "bader_charges_e": {"C1": -0.5, "C2": -0.06, "C3": -0.29, "C4": -0.24, "C5": -0.12, "C7": -0.09, "C9": -0.13}, "work_function_eV": {"clean": 4.87, "with_it": 4.46}, "d_band_centre_of_the_bonded_atoms_when_clean_eV": -1.47, "largest_move_of_a_slab_atom_Å": 0.19, "wavenumbers_cm-1": "143 197 225 295 358 385 443 460 503 537 599 607 631 701 744 811 844 923 947 990 1096 1146 1204 1275 1309 1340 1373 3034 3036 3087", "poses_and_their_eV_above_it_on_the_structures_mesh": [["C to 3 Ru; C to 1 Ru (×3); C to 2 Ru (×2)", 0.0], ["C to 4 Ru; C to 2 Ru (×3); C to 1 Ru (×3)", 0.19], ["C to 3 Ru; C to 1 Ru (×2); C to 2 Ru (×2)", 0.34], ["C to 3 Ru; C to 1 Ru (×4); C to 2 Ru (×2)", 0.38], ["C to 3 Ru; C to 1 Ru; C to 2 Ru (×2)", 0.4]], "structure_Å": "C1 0.00 0.00 0.04; C2 0.36 1.20 0.78; C3 -0.41 2.36 0.36; C4 0.00 3.69 0.55; C5 0.99 3.98 1.57; H6 1.01 4.92 2.13; C7 1.78 2.85 2.01; H8 2.52 3.02 2.79; C9 1.51 1.48 1.64; H10 1.90 0.68 2.27; Ru(s) 0.32 1.43 -1.50; Ru(s) 0.61 -1.29 -1.41; Ru(s) -1.88 -0.20 -0.65; Ru(s) -2.15 2.50 -0.67; Ru(s) -0.02 4.18 -1.43; Ru(s) 2.33 4.36 -0.09; Ru(s) 2.74 1.67 -0.09"}, "run_times": ["a search for a fragment's poses with the learned potential PET-MAD (90 atoms): 1,499 s on 16 vCPUs (Intel Xeon).", "relaxations with a learned potential, and not DFT (90 atoms): 25 s on one shared H100.", "rev-vdW-DF2 relaxation of a slab, 6 runs (80 to 90 atoms): 45 to 526 s each on 16 vCPUs (AMD EPYC, Intel Xeon).", "rev-vdW-DF2 single point on a slab, with a search for lower electronic states, 3 runs (80 to 90 atoms): 31 to 468 s each on 16 vCPUs (AMD EPYC).", "r²SCAN+rVV10 single point on a slab, with a search for lower electronic states, 2 runs (80 to 90 atoms): 170 to 233 s each on 16 vCPUs (AMD EPYC).", "optB88-vdW single point on a slab, with a search for lower electronic states, 2 runs (80 to 90 atoms): 45 to 119 s each on 16 vCPUs (AMD EPYC).", "RPBE single point on a slab, with a search for lower electronic states, 2 runs (80 to 90 atoms): 39 to 102 s each on 16 vCPUs (AMD EPYC, Intel Xeon).", "rev-vdW-DF2 force constants of an adsorbate by finite differences in the DFT code, 2 runs (90 atoms): 775 to 1,368 s each on 16 vCPUs (AMD EPYC, Intel Xeon)."]}